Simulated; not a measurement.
{"formula": "Nb5Se4", "space_group": "I4/m", "property": "pair of antisites", "of": {"defect": "Nb and Se on each other's sites", "ends_as": "another defect, in which an exchanged atom lies far from the site that it was given", "charge": 0}, "method": {"name": "r²SCAN supercell, relaxed in a fixed cell", "program": "dft", "known_error": "It wasn't checked against measurement; in seven tests a larger cell changed it by up to 0.34 eV, and may change it by more where the two atoms aren't neighbours or leave their sites."}, "notes": ["Two nearby atoms of unlike elements, from among Nb and Se, were exchanged in a supercell of 54 atoms that repeats every 9.9 Å, and all atoms were relaxed in the fixed cell.", "An element's sites are numbered in the order in which the structure lists them."], "structure": {"cell": {"a": 9.942, "c": 3.45}, "sites": [["Nb", "2a", 0, 0, 0], ["Nb", "8h", 0.3048, 0.3737, 0], ["Se", "8h", 0.0589, 0.2809, 0]], "relaxed_in": "r²SCAN", "starting_structure": "a calculated one from the Materials Project"}, "values": {"energy_to_exchange_two_nearby_atoms_eV": 2.82}, "ground_state": {"method": "r²SCAN", "program": "dft", "energy_above_hull_meV_per_atom": 12, "magnetic_order": "none"}, "notes_on_the_results": {"notes": ["The cheapest pair that stays exchanged is Nb2–Se (2.61 Å), whose exchange takes 2.82 eV.", "The exchanged Nb ends 1.4 Å from the site that it was given, so the energy is that of what the swap turns into, and not of a plain pair of antisites. The distances that shorten by 0.4 Å or more, to under 3.6 Å, are 2 Nb–Se from 3.19 to 2.59 Å, 2 Nb–Se from 3.63 to 2.61 Å, 1 Nb–Nb from 4.31 to 3.27 Å, 1 Nb–Nb from 4.99 to 3.57 Å and 1 Nb–Se from 4.51 to 3.43 Å. Besides, 1 Se and 1 Nb move by 1.2 to 1.4 Å.", "A learned potential (PET-OMat) gave DFT its first guesses, and found no other low minimum by pushing the atoms around this pair, leaving aside any in which it goes back. Also relaxed: Nb2–Se (2.66 Å), 0.47 eV higher. Nb2–Se (2.68 Å) doesn't count, since on relaxing one of the two atoms goes back to its own site. A further pair was relaxed only with that potential, which puts Nb1–Se (2.85 Å) higher, though it can misrank them. The relaxation kept any symmetry that the pair has, which may be all that stops its atoms from going back."]}, "run_times": {"this_property": ["The learned potential PET-OMat, relaxations of a supercell with an antisite pair (54 atoms, 4 defect positions): 35 s on 16 vCPUs (AMD EPYC).", "r²SCAN relaxation in a fixed cell, 4 runs (54 atoms, 3×3×3 k-mesh): from 98 s (7 steps) to 5.4 min (18 steps) on 16 vCPUs, summing to 11 min.", "r²SCAN single point, 7 runs (54 atoms): from 89 s to 3.0 min (both of those: 3×3×3 k-mesh, spin-polarised) on 16 vCPUs, summing to 16 min.", "r²SCAN single point, 2 runs (9 atoms): 4 s (162 k-points) and 27 s (768 k-points) on 4 vCPUs.", "Together these used 7.4 vCPU-hours.", "Its runs, timed or not, include those on the perfect crystal."]}}